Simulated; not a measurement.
{"formula": "HgZnSe2", "space_group": "Pna2_1", "property": "point defect", "of": {"defect": "Pm on Hg's site"}, "method": {"name": "HSE06 supercell at one k-point, with the atoms held where r²SCAN+rVV10 left them after a search in PBEsol, and corrected for its size, with the 4f electrons of Pm held in the core, as many as Pm³⁺ has", "program": "VASP 6.6.1, with our DFT code for the band gap and the permittivities, and pydefect 0.10.1 for the correction", "known_error": "This sort of defect wasn't checked systematically, but donors' levels deeper than 0.1 eV were 0.3 eV from measured ones on average, and anion vacancies' 0.5 eV; any level at which the 4f shell of Pm gains or loses an electron is missing, and so is any charge that needs one."}, "notes": ["Charges from +1 to −1 were calculated, in a supercell of 48 atoms whose images lie 9.9 Å apart. There, at one mean-value k-point, away from Γ, VASP relaxed 13 defect structures with PBEsol, and then, with r²SCAN+rVV10, the best at each charge that the defect held. A relaxation stops, often at its first step in the second functional, once it is predicted to gain under 4 meV more in the first or 8 meV in the second, and that gain is counted. One that runs out of steps may have up to 50 meV left. The size correction (after Kumagai and Oba) uses a static permittivity of 13.9 to 15.2 by axis.", "The 4f electrons of Pm are held in the core, so any band edge, level or trapping that they would bring is left out.", "Only the nearest neighbours are listed, so longer bonds may be left out.", "A shallow level's depth isn't the hybrid's own, since the model takes its mass and permittivity from the study in r²SCAN.", "The remaining notes are on the crystal's structure and ground state.", "Without spin–orbit coupling, a narrow gap in r²SCAN+rVV10 of a compound of Sb, Te, Hg or Tl can be too wide as well as too narrow."], "caution": "Some of these results are doubtful; see the notes after them.", "structure": {"cell": {"a": 7.162, "b": 8.323, "c": 6.83}, "sites": [["Hg", "4a", 0.0875, 0.1241, 0], ["Zn", "4a", 0.0788, 0.6255, 0.0027], ["Se", "4a", 0.0678, 0.6113, 0.6452], ["Se", "4a", 0.0963, 0.1387, 0.6113]], "relaxed_in": "r²SCAN+rVV10", "starting_structure": "a calculated one from the Alexandria database"}, "values": {"host_band_gap_eV": 1.07, "stable_charges": [1, 0], "transition_levels": [{"charges": "+1/0", "above_valence_band_eV": 1.07, "below_conduction_band_eV": 0.0, "kind": "shallow donor"}]}, "ground_state": {"method": "r²SCAN+rVV10", "program": "our DFT code", "energy_above_hull_meV_per_atom": 20, "magnetic_order": "none"}, "notes_on_the_results": {"notes": ["VASP then ran HSE06 on two of the defect's structures and on the perfect cell, with the atoms held. Those are the states that were stable in r²SCAN or might become so, and the hybrid hasn't tested any other charge. The valence-band top is the perfect cell's highest level, moved by r²SCAN's step from its k-point to the true top, and the gap of 1.1 eV is HSE06's by our DFT code. These values leave out spin–orbit coupling, which narrows the ground state's gap by 0.10 eV.", "As the Fermi level rises through the gap, the defect's charge goes from +1 to 0. (+1/0) is shallow: no deeper state of its electron was found, and a hydrogen-like model with a calculated band mass of 0.08 free-electron masses binds it by under 0.01 eV. No negative state was found to be stable in the gap.", "Counting from the valence-band top, the study from r²SCAN+rVV10's energies, in the same gap, has (+1/0) shallow, under 0.01 eV from the conduction-band bottom by a hydrogen-like model.", "At a charge of +1, it has 4 Se at 2.79 Å, where Hg had 4 Se at 2.66 Å.", "Another form of this crystal is 3 meV per atom lower, so this one may be unstable to a distortion that this supercell can't hold."]}, "run_times": {"this_property": ["Our DFT code, r²SCAN single point, 2 runs (16 atoms): 31 s (36 k-points) and 46 s (96 k-points) on 4 vCPUs (AMD EPYC).", "Our DFT code, r²SCAN single point with band energies (16 atoms, 72 k-points, bands at 93 k-points): 37 s on 16 vCPUs (AMD EPYC).", "Our DFT code, r²SCAN single point with band energies, 2 runs (16 atoms, bands at 4 k-points): 30 s (54 k-points) and 61 s (72 k-points) on 4 vCPUs (AMD EPYC).", "Our DFT code, HSE06 single point (16 atoms, 54 k-points): 2.6 min on 32 vCPUs (AMD EPYC).", "Our DFT code, r²SCAN DFPT Γ-point phonons, permittivity and Born charges with their ground state (16 atoms, 96 k-points, further k-points of its own for the field's response): 5.2 min on 16 vCPUs (AMD EPYC).", "pydefect, finite-size charge corrections, 14 runs: 2 to 3 s each on 4 vCPUs, summing to 30 s.", "Its runs, timed or not, include those on the perfect crystal, and the semilocal search for the defect's structures."]}}